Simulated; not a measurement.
{"material": "rutile TiO₂ with 1 Zn for Ti and 2 Sb for Ti in 8 formula units, in the lowest arrangement found, stress-free", "wanted": "its permittivity, soft modes and gap, as a capacitor's dielectric", "series": ["rutile TiO₂ with 1 Zn for Ti in 8 formula units, made neutral, in the lowest arrangement found, stress-free: what makes it neutral changes", "rutile TiO₂ with 1 M for Ti and 2 Sb for Ti in 8 formula units, in the lowest arrangement found, stress-free: M changes", "rutile TiO₂ with n times 1 Zn for Ti and 2 Sb for Ti, in the lowest arrangement found, stress-free: the share changes", "rutile TiO₂ with 1 Zn for Ti and 2 M for Ti in 8 formula units, in the lowest arrangement found, stress-free: M changes"], "method": "Plane-wave PAW DFT in VASP 6.6.1 (a patched build, r10), at 0 K and without spin, in a neutral periodic cell, Ti₅ZnSb₂O₁₆. It has a cutoff of 600 eV, mostly the GW potentials, a correction for Pulay stress, and 16 k-points, moved a quarter of a step off Γ. The learned potential PET-MAD relaxed all 12 distinct arrangements of the added and missing atoms. It then searched for distortions from 202 shaken starts, and PBEsol relaxed its lowest 6 minima and went on from the lowest. The arrangements had two searches, of which the second and longer favoured symmetric ones, and replaced the first only if PBEsol put it 3 meV per formula unit lower. As the cell repeats, its added Sb and Zn atoms form an endless network of sites under 4.7 Å apart. Each functional relaxed the atoms and the lattice itself, and went on downhill wherever a vibration at Γ was unstable, alone or with a strain, whose stiffness was taken from the learned potential. So only distortions with this cell's period were tried. Force constants are by central differences: along all 69 directions in PBEsol, and along the soft and polar ones (9 in r²SCAN+rVV10 and 10 in the LDA) in the others, with PBEsol's between the rest. Optical permittivities and Born charges are by perturbation theory, which VASP doesn't have for meta-GGAs. So each permittivity that is labelled r²SCAN+rVV10 has that functional's structure and forces, but PBEsol's optical part and Born charges on that structure. For fields of 1 MV/cm, the atoms are relaxed at fixed strain under the field's forces on their zero-field Born charges, with the symmetry that the field leaves. Gaps are on a finer mesh through Γ. A hybrid's is for the r²SCAN+rVV10 structure, as PBEsol's gap there plus the hybrid's change from it on a coarse mesh. The dielectric-dependent hybrid is PBE0 with its share of exact exchange set to 1 over PBEsol's mean optical permittivity there. In r²SCAN+rVV10 the force on an atom of Zn has a numerical ripple as it crosses the real-space grid. That was measured by sliding the whole crystal rigidly, at one k-point, and taken off the force constants, though some of it remains in the structure and in the values in a field. ", "definitions": "Permittivities are relative and at fixed strain, for one domain with classical ions at 0 K, and have no part from moving walls, hopping defects or carriers. a, b and c are the conventional axes of the ideal rutile structure, as this cell deforms them. Where it shears them, values along a, b and c are along the three perpendicular directions that lie nearest to them. A mean is a third of the trace. A numerical range is for every force constant being 0.1 eV/Å² stiffer or softer, and a permittivity is given as over a value where a direction that carries a dipole is too flat to resolve. The permittivity between two fields is the change in electric displacement over the change in field, each applied to the relaxed cell. An axis's soft mode is the lowest transverse vibration that gives at least a tenth of the ions' permittivity along it, or else the one that gives most. Where several give about a tenth, a slight change in the forces can change which that is. A negative frequency is an imaginary one. A polar distortion is one that allows a polarisation which the ions on their ideal sites wouldn't, and may be only a dopant's off-centring. Shifts are from the nearest ideal sites, less the anions' mean shift. Their polarisation has no part from the electrons, and includes that of the atoms that move around a dopant or vacancy, which isn't ferroelectricity. Space groups hold within 0.012 Å, and coordinations are Hoppe's effective ones. A cell's framework is the bonds of the cations on Ti's sites, up to 1.3 times each one's mean length. The cell counts as its phase while it keeps most of the ideal framework's bonds, gains few others, and keeps roughly its shape, so it may be tilted, distorted, or rebuilt around a dopant.", "known_errors": ["Against measurements, where the first method is judged by marks that were set beforehand. In these checks alone, a cell with any polar distortion counts as having a 1/ε of 0, since none of the measured crystals is ferroelectric.", "1/ε of rutile, anatase, SnO₂ and GeO₂ at room temperature, in r²SCAN+rVV10, PBEsol and the LDA: 7 values are off by a mean 27%, 31% and 21%, or with signs −23%, −31% and −19% (mark 20%). That misses.", "1/ε of rutile, titanates and BaZrO₃ under 50 K, in r²SCAN+rVV10, PBEsol and the LDA: 6 values are off by a mean 32%, 49% and 31%, or with signs −27%, −49% and −2.7% (mark 20%). That misses.", "1/ε between undoped oxides or their axes, in r²SCAN+rVV10, PBEsol and the LDA: 20 changes are off by 23%, 24% and 26% of their mean size (mark 50%); the sign is right in 20, 20 and 20 of 20 (mark 80%). That passes. Scored again afterwards, with each polar cell's own permittivity: 20 changes are off by 24%, 26% and 26% of their mean size; the sign is right in 20, 19 and 20 of 20.", "1/ε with doping or alloying, in rutile, perovskites and MgO, where Al in rutile has only a sign, in r²SCAN+rVV10, PBEsol and the LDA: 7 changes are off by 132%, 122% and 136% of their mean size (mark 50%); the sign is right in 8, 5 and 7 of 10 (mark 80%). That misses. Scored again afterwards, with each polar cell's own permittivity: 7 changes are off by 62%, 72% and 63% of their mean size; the sign is right in 8, 6 and 7 of 10.", "SrTiO₃'s permittivity between ±1 MV/cm at room temperature, from a fit that is probably extrapolated, and which of two directions in rutile a field lowers more, in r²SCAN+rVV10, PBEsol and the LDA: 1 value is off by 39%, 54% and 17%, or with signs 39%, 54% and 17% (mark 30%); the sign is right in 1, 1 and 1 of 1 (mark 100%). That misses.", "Undoped oxides' soft modes at room temperature, in r²SCAN+rVV10, PBEsol and the LDA: 11 values are off by a mean 17%, 27% and 15%, or with signs −14%, −27% and −9% (mark 15%). That misses.", "Undoped oxides' lattice constants at room temperature, in r²SCAN+rVV10, PBEsol and the LDA: 12 values are off by a mean 0.2%, 0.3% and 1.2%, or with signs −0.2%, −0.3% and −1.2% (mark 0.5%). That passes.", "Undoped oxides' optical permittivity, which for the first method is PBEsol's on its structure, in r²SCAN+rVV10, PBEsol and the LDA: 7 values are off by a mean 15%, 16% and 15%, or with signs 15%, 16% and 15% (mark 10%). That misses.", "Undoped oxides' gaps, mostly optical ones, in HSE06, the dielectric-dependent hybrid, r²SCAN+rVV10, PBEsol and the LDA: 18 values are off by a mean 8%, 6%, 29%, 42% and 40%, or with signs −2.6%, 3.0%, −29%, −42% and −40% (mark 10%); 11 changes are off by 38%, 20%, 38%, 48% and 43% of their mean size (mark 50%); the sign is right in 10, 11, 10, 9 and 10 of 11 (mark 80%). That passes.", "Undoped rutile TiO₂ is much too soft here. Its permittivity in r²SCAN+rVV10 is about 270 along a and 440 along c, against a measured 90 and 167 at room temperature, and 115 and 251 at 4 K (Samara and Peercy). So it probably turns polar too readily with strain or dopants. In PBEsol even the stress-free crystal distorts, by its vibration at (½, ½, ¼), which the real one doesn't.", "A ferroelectric cell's permittivity is that of one frozen domain. So a dopant or strain that makes it more polar can lower it here, and yet raise it at room temperature, by bringing the Curie point nearer. No such permittivity has a check against measurements.", "A finer k-mesh moved a soft mode's force constant by up to 0.1 eV/Å² in rutile, anatase and SrTiO₃, which is about 3% of a permittivity of 100, and 30% of one of 1,000. Equivalent axes can differ by as much. Four cases were repeated whole on finer meshes, which moved their gaps by under 1%.", "In the first 63 repeats in Quantum ESPRESSO, with other potentials, PBEsol's 1/ε differed by a median 3%. Soft crystals differed more: KTaO₃'s permittivity was about 330 here and 2,500 there, and BaO's 109 and 75.", "A doped cell is one arrangement, and not an average over them. So the arrangement, and the cell's shape, can decide the sign of a change, and of a trend with the share.", "The learned potential slightly favours polar forms. Of the first 135 cells that were searched again from another seed, two ended lower, by 1 and 4 meV per formula unit. "], "doubts": ["Some of these results are doubtful; see the notes after them."], "static_permittivity_along_a_b_c": {"r²SCAN+rVV10": [143, 143, 33.7], "LDA": [104, 104, 33.4]}, "mean_static_permittivity": {"r²SCAN+rVV10": 106, "LDA": 80.7}, "principal_static_permittivities": {"r²SCAN+rVV10": [33.7, 67.5, 218], "LDA": [33.4, 63.6, 145]}, "optical_permittivity_along_a_b_c": {"LDA": [5.94, 5.94, 6.64]}, "its_share_of_the_ions'_permittivity": {"r²SCAN+rVV10": [0.67, 0.67, 0.22], "LDA": [0.56, 0.56, 0.17]}, "gap_eV": {"r²SCAN+rVV10": 2.41, "LDA": 1.94, "HSE06": 3.66, "dielectric-dependent hybrid": 3.55}, "dielectric-dependent_hybrid's_share_of_exact_exchange": 0.162, "space_group": {"r²SCAN+rVV10": "Imm2, whose arrangement is itself polar", "PBEsol": "Imm2, whose arrangement is itself polar", "LDA": "Imm2, whose arrangement is itself polar"}, "a_b_c_A": {"r²SCAN+rVV10": [4.62, 4.62, 3.021], "LDA": [4.59, 4.59, 2.995]}, "angles_deg": {"r²SCAN+rVV10": [90.0, 90.0, 89.7], "LDA": [90.0, 90.0, 89.8]}, "volume_per_formula_unit_A3": {"r²SCAN+rVV10": 32.23, "LDA": 31.56}, "mean_polar_shift_of_Ti_along_a_b_c_A": {"r²SCAN+rVV10": [0.0, 0.0, 0.033], "LDA": [0.0, 0.0, 0.032]}, "polarisation_of_the_ions'_shifts_by_formal_charges_uC_per_cm2": {"r²SCAN+rVV10": 4.7, "LDA": 4.7}, "what_explains_them_in_r²SCAN+rVV10": {"by_element": {"Ti": {"mean_bond_A": 1.95, "shortest_bond_A": 1.826, "coordination": 5.7, "largest_shift_A": 0.18}, "Sb": {"mean_bond_A": 1.979, "shortest_bond_A": 1.951, "coordination": 6.0, "largest_shift_A": 0.01}, "Zn": {"mean_bond_A": 2.062, "shortest_bond_A": 2.042, "coordination": 6.0, "largest_shift_A": 0.01}, "O": {"largest_shift_A": 0.1}}, "framework's_bonds": {"ideal": 48, "lost": 0, "new": 0}, "valence_edge": {"over_the_mean_potential_at_the_oxygen_cores_eV": 122.79, "elements'_shares": {"O": 0.99}}, "conduction_edge": {"over_the_mean_potential_at_the_oxygen_cores_eV": 125.2, "elements'_shares": {"Ti": 0.82, "O": 0.11, "Sb": 0.05}}}, "changes": {"from": "rutile TiO₂, stress-free", "1000 over the mean static permittivity": {"r²SCAN+rVV10": 6.3, "LDA": 8.3, "methods_agree_on_the_sign": "no", "note": "In PBEsol this change is only an estimate, since a direction in this cell is too flat to resolve. With a force constant of 0.02 eV/Å² there, 1000 over that cell's permittivity is 0.8, but it could be from 0 to 2.7."}, "the permittivity between fields of ±1 MV/cm along the most polarisable axis": {"r²SCAN+rVV10": -207.8, "LDA": -186.8, "methods_agree_on_the_sign": "yes"}, "the gap, in eV": {"r²SCAN+rVV10": 0.2, "LDA": 0.1, "HSE06": 0.26, "dielectric-dependent hybrid": 0.55, "methods_agree_on_the_sign": "yes"}}, "r²SCAN+rVV10_structure": {"cell_A": [[4.63, 4.63, 0.0], [4.609, -4.609, 0.0], [-4.62, -0.011, -6.042]], "fractional_positions": {"Ti": "0.3904 0.8904 0.7807; 0.8656 0.3656 0.7312; 0.2452 0.2452 0.4903; 0.6235 0.1235 0.2471; 0.4901 0.4901 0.9802", "Sb": "0.1245 0.6245 0.2490; 0.7505 0.7505 0.5009", "Zn": "0.9997 0.9997 0.9994", "O": "0.3764 0.1822 0.7527; 0.3764 0.5706 0.7527; 0.0580 0.7523 0.5046; 0.4466 0.7523 0.5046; 0.1336 0.3338 0.2672; 0.1336 0.9335 0.2672; 0.1957 0.4995 0.9991; 0.8686 0.0726 0.7373; 0.8686 0.6647 0.7373; 0.5533 0.2490 0.4980; 0.9446 0.2490 0.4980; 0.6240 0.4286 0.2479; 0.3137 0.0019 0.0038; 0.6901 0.0019 0.0038; 0.6240 0.8193 0.2479; 0.8033 0.4995 0.9991"}}, "notes_on_the_results": {"doubts": ["In r²SCAN+rVV10 and PBEsol a vibration that carries a dipole is so soft that the static permittivity along b (the most polarisable axis in PBEsol) is uncertain by more than 20%.", "The functionals differ more than twofold on the static permittivity along b (the most polarisable axis in PBEsol).", "In r²SCAN+rVV10, PBEsol and the LDA the cell is polar, so its permittivity may be a frozen ferroelectric's, and far from that at room temperature.", "In PBEsol a vibration is so flat that the space group, and the directions of any tilts or polarisation, aren't settled."]}, "run_times": ["a search with the learned potential PET-MAD, 3 runs (24 atoms): 52 to 113 s each on 16 vCPUs (AMD EPYC, Intel Xeon).", "a search with the learned potential PET-MAD, 3 runs (24 atoms): 94 to 156 s each on 32 vCPUs (AMD EPYC, Intel Xeon).", "PBEsol relaxation in VASP, 18 runs (24 atoms): 69 to 1,039 s each on 16 vCPUs (AMD EPYC, Intel Xeon).", "PBEsol forces on displaced atoms in VASP, 8 runs (24 atoms): 712 to 1,639 s each on 16 vCPUs (AMD EPYC).", "r²SCAN+rVV10 relaxation in VASP, 4 runs (24 atoms): 606 to 1,538 s each on 16 vCPUs (AMD EPYC, Intel Xeon).", "PBEsol permittivity and Born charges by perturbation theory in VASP, 3 runs (24 atoms): 1,247 to 2,399 s each on 16 vCPUs (AMD EPYC, Intel Xeon).", "r²SCAN+rVV10 forces on displaced atoms in VASP, 9 runs (24 atoms): 579 to 1,458 s each on 16 vCPUs (AMD EPYC, Intel Xeon).", "r²SCAN+rVV10 forces on a crystal that slides across the grid in VASP, 2 runs (24 atoms): 467 to 904 s each on 16 vCPUs (AMD EPYC, Intel Xeon).", "r²SCAN+rVV10 relaxation under constant forces in VASP, 2 runs (24 atoms): 1,064 to 1,465 s each on 16 vCPUs (AMD EPYC).", "r²SCAN+rVV10 levels on a fine mesh in VASP (24 atoms): 599 s on 16 vCPUs (AMD EPYC).", "PBEsol relaxation under constant forces in VASP (24 atoms): 788 s on 16 vCPUs (AMD EPYC).", "PBEsol levels on a fine mesh in VASP, 4 runs (24 atoms): 183 to 425 s each on 16 vCPUs (AMD EPYC, Intel Xeon).", "LDA relaxation in VASP, 3 runs (24 atoms): 93 to 393 s each on 16 vCPUs (AMD EPYC).", "LDA forces on displaced atoms in VASP, 3 runs (24 atoms): 162 to 917 s each on 16 vCPUs (AMD EPYC, Intel Xeon).", "LDA permittivity and Born charges by perturbation theory in VASP (24 atoms): 1,779 s on 16 vCPUs (AMD EPYC).", "LDA relaxation under constant forces in VASP (24 atoms): 520 s on 16 vCPUs (AMD EPYC).", "LDA levels on a fine mesh in VASP (24 atoms): 289 s on 16 vCPUs (AMD EPYC).", "HSE06 single point in VASP, 3 runs (24 atoms): 663 to 897 s each on 32 vCPUs (AMD EPYC, Intel Xeon).", "dielectric-dependent hybrid single point in VASP (24 atoms): 632 s on 32 vCPUs (AMD EPYC)."]}